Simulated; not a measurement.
{"formula": "AgCuZnSnSe4", "space_group": "I-4", "property": "point defect", "of": {"defect": "F on Se's site"}, "method": {"name": "HSE06 supercell at one k-point, with the atoms held where r²SCAN+rVV10 left them after a search in PBEsol, and corrected for its size", "program": "VASP 6.6.1, with our DFT code for the band gap and the permittivities, and pydefect 0.10.1 for the correction", "known_error": "Twenty donors' levels were 0.13 eV from measured ones on average, but the eight deeper than 0.1 eV were 0.3 off and the worst 1.2."}, "notes": ["Charges from +1 to −1 were calculated, in a supercell of 48 atoms whose images lie 10.8 Å apart. There, at one mean-value k-point, away from Γ, VASP relaxed eleven defect structures with PBEsol, and then, with r²SCAN+rVV10, the best at each charge that the defect held. A relaxation stops, often at its first step in the second functional, once it is predicted to gain under 4 meV more in the first or 8 meV in the second, and that gain is counted. One that runs out of steps may have up to 50 meV left. The size correction (after Kumagai and Oba) uses a static permittivity of 12.4 to 12.9 by axis, from our DFT code's perturbation theory with r²SCAN. That functional gives this crystal a direct gap of only 0.13 eV, so the permittivity is a rough one, from a coarse k-mesh that avoids the points of high symmetry.", "Only the nearest neighbours are listed, so longer bonds may be left out.", "The remaining notes are on the crystal's structure and ground state.", "r²SCAN+rVV10 puts Cu's and Ag's filled d levels too high, so such a compound's gap is typically 0.6 to 1.1 eV too narrow, and can close."], "values": {"host_band_gap_eV": 0.79, "stable_charges": [1, -1], "transition_levels": [{"charges": "+1/-1", "above_valence_band_eV": 0.63, "below_conduction_band_eV": 0.16}]}, "structure": {"cell": {"a": 5.804, "c": 11.531}, "sites": [["Ag", "2a", 0, 0, 0], ["Cu", "2c", 0, 0.5, 0.25], ["Zn", "2b", 0, 0, 0.5], ["Sn", "2d", 0, 0.5, 0.75], ["Se", "8g", 0.2257, 0.2497, 0.3727]], "relaxed_in": "r²SCAN+rVV10", "starting_structure": "a calculated one from the Open Quantum Materials Database"}, "ground_state": {"method": "r²SCAN+rVV10", "program": "our DFT code", "energy_above_hull_meV_per_atom": 21, "magnetic_order": "none"}, "notes_on_the_results": {"notes": ["VASP then ran HSE06 on three of the defect's structures and on the perfect cell, with the atoms held. Those are the states that were stable in r²SCAN or might become so, and the hybrid hasn't tested any other charge. The valence-band top is the perfect cell's highest level, moved by r²SCAN's step from its k-point to the true top, and the gap of 0.8 eV is HSE06's by our DFT code. These values leave out spin–orbit coupling, which narrows the ground state's gap by 0.04 eV.", "As the Fermi level rises through the gap, the defect's charge goes from +1 to −1. (+1/−1) lies 0.63 eV above the valence-band top and 0.16 eV below the conduction-band bottom. It takes more than one electron at once (negative U), and there the charge 0 lies 0.15 eV higher by a hydrogen-like estimate.", "Counting from the valence-band top, the study from r²SCAN+rVV10's energies, in the same gap, has (+1/−1) at 0.47 eV.", "At a charge of +1, it has 1 Sn at 2.08 Å and 1 Zn at 2.11 Å, where Se had 1 Cu at 2.41 Å, 1 Zn at 2.44 Å, 1 Sn at 2.58 Å and 1 Ag at 2.61 Å (of which 1 Ag is now 3.27 Å away and 1 Cu is now 3.79 Å away), and lies 0.8 Å off the site. At a charge of −1, it has 1 Zn at 1.95 Å, 1 Cu at 2.31 Å and 1 Ag at 2.50 Å, where Se had 1 Cu at 2.41 Å, 1 Zn at 2.44 Å, 1 Sn at 2.58 Å and 1 Ag at 2.61 Å (of which 1 Sn is now 2.98 Å away), and lies 0.9 Å off the site."]}, "run_times": {"this_property": ["Our DFT code, r²SCAN single point, 2 runs (8 atoms): 15 s (200 k-points) and 30 s (4×4×4 k-mesh) on 4 vCPUs.", "Our DFT code, r²SCAN single point with band energies, 4 runs (8 atoms): from 11 s (5×5×5 k-mesh, bands at 4 k-points) to 27 s (128 k-points, bands at 97 k-points) on 4 vCPUs (Intel Xeon 6975P-C), summing to 64 s.", "Our DFT code, HSE06 single point with band energies, 2 runs (8 atoms, 75 k-points): 46 s (bands at 3 k-points) and 68 s (bands at 1 k-point) on 16 vCPUs (AMD EPYC).", "Our DFT code, HSE06 single point (8 atoms, 75 k-points): 39 s on 16 vCPUs (AMD EPYC).", "Our DFT code, r²SCAN DFPT permittivity and Born charges with their ground state (8 atoms, 4×4×4 k-mesh): 11 min on 4 vCPUs (Intel Xeon 6975P-C).", "Our DFT code, r²SCAN DFPT Γ-point phonons with their ground state (8 atoms, 4×4×4 k-mesh): 23 min on 4 vCPUs (AMD EPYC 9R45).", "pydefect, finite-size charge corrections, 12 runs: 2 to 3 s each on 4 vCPUs (AMD EPYC), summing to 32 s.", "Its runs, timed or not, include those on the perfect crystal, and the semilocal search for the defect's structures."]}}